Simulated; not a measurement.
{"subject": "Diffusion of one Al adatom at a close-packed step of Ni(100)", "series": ["Adatoms at a close-packed step of Ni(100), in which the adatom changes", "Al adatoms at a close-packed step of metals' fcc (100) faces, in which the substrate's metal changes"], "substrate": "The cell has Ni₈₀ and one adatom, in 10.05 × 11.51 Å at 84°, and is 23.3 Å high. It was cut from the fcc crystal (a = 3.554 Å in RPBE), with close-packed rows along x, and its lowest 40 atoms are held. The slab is the vicinal (9 1 1) face, whose straight steps have no kinks and lie only four or five rows apart. In RPBE the slab's moments of over 0.3 μB are all parallel. The clean slab was relaxed in each semilocal method, also from one random shake, which found nothing lower by over 0.02 eV. No other reconstruction was tried, whatever the real face does.", "method": {"RPBE": "Plane-wave PAW in the DFT code, with a cutoff of 420 eV (the middle of a smooth one), 3 × 3 k-points centred on Γ, Gaussian smearing of 0.15 eV extrapolated to zero, and a dipole correction. Spin is collinear, with a free moment. Each site and saddle is converged to 0.03 eV/Å on DFT's own forces, and each saddle's DFT curvature along its path is negative or nearly zero, unless a doubt says otherwise. Forces had an SCF tolerance of 1e-6 eV an atom, which is looser than the default. Each energy had the default, and the program's search for lower electronic states. In a magnetic slab that search keeps the order of the slab's moments.", "r²SCAN+rVV10": "Converged in the same way at its own lattice constant (-2.5%), with a cutoff of 510 eV. Its points began at RPBE's, and it had no search of its own for other sites or paths.", "search": "The learned potential PET-OMat-S v1.0.0, corrected to this case's 29 RPBE points, proposed the structures. From 18 unlike places it found 4 sites and traced 6 paths between sites, and 1 exchange with one surface atom, of which DFT followed the lowest if it came within about 0.6 eV of the hops. Every energy here is DFT's, but which sites a saddle joins, and the stability of each point in other directions, rest on that corrected potential.", "left_out": "The energies have no zero-point or thermal part, and no spin–orbit coupling. The cell is neutral, and the surface has no defects but those named."}, "known_errors": ["Against 5 measured barriers along steps, r²SCAN+rVV10's median error is 35% (0.27 eV), and against 10 measured Ehrlich–Schwoebel barriers it is 0.15 eV (120% of their mean size), with 0.68 eV the worst. PBEsol's are 39% and 136%, and RPBE's 30% and 98%. Always guessing the median measured value would err by 18% and 0.05 eV (44%), so both miss our marks. It was noticed afterwards that one measured descent probably counts from a trap at the step's brink. Counted so, r²SCAN+rVV10's median error falls to 0.10 eV (85%), which still misses. Real steps have kinks, at which descent can be easier. On flat faces, mostly of metals, r²SCAN+rVV10's barriers have a median error of 26% against 87 measurements, which misses our mark of 20%.", "Against 26 measured adsorption energies of metal atoms, nearly all on metals, r²SCAN+rVV10's median error is 26% (0.53 eV; always guessing the measured median gives 15%), and it binds too strongly in 21. That misses our mark of 10%.", "A harder search from other starts, begun on another potential, was made for 7 random cases of this sort (1 slower one had not ended, and may do worse). It changed none of 27 barriers by over 0.03 eV, and 1 more had a value in only one of the searches. Rearranged structures are only met by chance, and it met one over 0.1 eV below the usual search's lowest in none of those cases.", "In 4 random cases at steps, one more layer with a finer k-mesh and more vacuum changed barriers by a mean of 0.02 eV (4% of their mean size) and at most 0.05 eV, and adsorption energies by a mean of 0.01 eV (1% or less of their mean size) and at most 0.01 eV. It changed one case's Ehrlich–Schwoebel barriers by more, from +0.09 to -0.06 eV by a hop, and from -0.07 to -0.16 by exchange. Wider terraces weren't tried. "], "meanings": "An adsorption energy is from the clean slab and the free atom, and is negative where the atom binds. The terrace's hop runs along the step, between the first and second rows behind the edge's own. A barrier for descending counts from the lowest site at the brink, or from the terrace's if the brink has none. An Ehrlich–Schwoebel barrier is the descent's saddle less that of the terrace's hop. In an exchange the adatom takes the place of an atom of the edge, and pushes it out to the step's foot. Exchange on the terrace and along the foot isn't covered, though on some (100) faces it is the terrace's easier move.", "energies_eV": {"barrier for hopping on the terrace": {"RPBE": 0.622, "r²SCAN+rVV10": 0.699}, "barrier for hopping along the step's foot": {"RPBE": 0.404, "r²SCAN+rVV10": 0.484}, "barrier for descending by a hop": {"RPBE": 0.846, "r²SCAN+rVV10": 0.993}, "Ehrlich–Schwoebel barrier, by a hop": {"RPBE": 0.302, "r²SCAN+rVV10": 0.536}, "barrier for descending by exchange": {"RPBE": 0.635, "r²SCAN+rVV10": 0.797}, "Ehrlich–Schwoebel barrier, by exchange": {"RPBE": 0.091, "r²SCAN+rVV10": 0.34}, "energy at the step's foot, from the terrace": {"RPBE": -0.489, "r²SCAN+rVV10": -0.448}, "adsorption energy at the step's foot": {"RPBE": -4.373, "r²SCAN+rVV10": -5.109}}, "rates_per_second": {"about": "At 25, 100, 250 and 400 °C, for crossing one copy of that saddle from the site that its barrier counts from, by transition-state theory with no tunnelling or recrossing. Every method takes RPBE's prefactors, which treat the adatom alone, on a held slab, as a quantum harmonic oscillator. The prefactors haven't been checked against measurements, and an error of 0.1 eV in a barrier changes a rate 49-fold at 25 °C and 5.6-fold at 400 °C.", "hopping on the terrace": {"prefactor": "7.4e12, 7.3e12, 7.2e12, 7.1e12 (from vibrations of 5.9, 5.9 and 7.6 THz at the site, and 4.8 and 7.8 THz across the saddle)", "RPBE": "2.3e2, 2.9e4, 7.3e6, 1.6e8", "r²SCAN+rVV10": "1.1e1, 2.6e3, 1.3e6, 4.2e7"}, "hopping along the step's foot": {"prefactor": "5.7e12, 5.7e12, 5.6e12, 5.6e12 (from vibrations of 5.2, 6.9 and 7.8 THz at the site, and 6.0 and 8.4 THz across the saddle)", "RPBE": "8.5e5, 2.0e7, 7.2e8, 5.3e9", "r²SCAN+rVV10": "3.8e4, 1.6e6, 1.2e8, 1.3e9"}, "descending by a hop": {"prefactor": "8.2e12, 8.1e12, 8.0e12, 7.9e12 (from vibrations of 5.8, 5.8 and 7.6 THz at the site, and 4.3 and 7.6 THz across the saddle)", "RPBE": "4.1e-2, 3.0e1, 5.6e4, 3.7e6", "r²SCAN+rVV10": "1.4e-4, 3.1e-1, 2.2e3, 2.9e5"}, "descending by exchange": {"prefactor": "7.4e12, 7.3e12, 7.2e12, 7.1e12 (assumed to be that for hopping on the terrace, so these rates may be tenfold off or more)", "RPBE": "1.4e2, 1.9e4, 5.5e6, 1.3e8", "r²SCAN+rVV10": "2.5e-1, 1.2e2, 1.5e5, 7.7e6"}}, "sites_and_saddles_in_RPBE": {"terrace site": {"nearest_neighbours_A": "4 Ni at 2.39", "distance_beyond_the_edge's_row_A": -3.71, "height_over_the_edge's_row_A": 1.65, "most_displaced_atom_of_the_slab": "Ni, by 0.05 Å", "adatom's_Bader_charge_e": 1.06, "adatom's_Hirshfeld_moment_muB_along_the_top_layer's": -0.03, "change_in_the_work_function_eV": -0.18, "atoms_around_the_adatom_A": "Al 0.00 0.00 0.00; Ni -1.28 1.49 -1.35; Ni 1.28 1.49 -1.35; Ni -1.28 -1.03 -1.73; Ni 1.28 -1.03 -1.73; Ni 0.00 0.49 -3.26; Ni 0.00 -1.98 -3.64; Ni -2.51 0.49 -3.27; Ni 2.51 0.49 -3.27; Ni 0.00 2.98 -2.90"}, "saddle on the terrace": {"energy_over_the_terrace_site_eV": 0.622, "nearest_neighbours_A": "1 Ni at 2.31, 1 Ni at 2.32", "distance_beyond_the_edge's_row_A": -3.7, "height_over_the_edge's_row_A": 1.96, "most_displaced_atom_of_the_slab": "Ni, by 0.04 Å", "adatom's_Bader_charge_e": 0.85, "adatom's_Hirshfeld_moment_muB_along_the_top_layer's": -0.04, "change_in_the_work_function_eV": -0.19, "adatom's_rough_share_of_the_motion_along_the_path": 0.95, "atoms_around_the_adatom_A": "Al 0.00 0.00 0.00; Ni 0.00 1.55 -1.72; Ni 0.00 -0.99 -2.10; Ni 2.49 1.50 -1.67; Ni -2.49 1.50 -1.67; Ni 2.49 -0.96 -2.04; Ni -2.49 -0.96 -2.04; Ni 1.26 0.53 -3.60; Ni -1.27 0.54 -3.60"}, "site at the brink": {"energy_over_the_terrace_site_eV": 0.077, "nearest_neighbours_A": "2 Ni at 2.39, 2 Ni at 2.41", "distance_beyond_the_edge's_row_A": -1.22, "height_over_the_edge's_row_A": 1.63, "most_displaced_atom_of_the_slab": "Ni, by 0.05 Å", "adatom's_Bader_charge_e": 1.04, "adatom's_Hirshfeld_moment_muB_along_the_top_layer's": -0.05, "change_in_the_work_function_eV": -0.16, "atoms_around_the_adatom_A": "Al 0.00 0.00 0.00; Ni -1.28 -1.02 -1.74; Ni 1.28 -1.02 -1.74; Ni -1.28 1.48 -1.40; Ni 1.28 1.48 -1.40; Ni 0.00 0.51 -3.27; Ni 0.00 3.03 -2.82; Ni 0.00 -1.97 -3.64; Ni -2.51 0.52 -3.27; Ni 2.51 0.52 -3.27"}, "saddle of the descent by a hop": {"energy_over_the_terrace_site_eV": 0.924, "nearest_neighbours_A": "2 Ni at 2.33", "distance_beyond_the_edge's_row_A": 0.78, "height_over_the_edge's_row_A": 1.81, "most_displaced_atom_of_the_slab": "Ni, by 0.02 Å", "adatom's_Bader_charge_e": 0.82, "adatom's_Hirshfeld_moment_muB_along_the_top_layer's": -0.06, "change_in_the_work_function_eV": -0.22, "adatom's_rough_share_of_the_motion_along_the_path": 0.97, "atoms_around_the_adatom_A": "Al 0.00 0.00 0.00; Ni -1.26 -0.49 -1.90; Ni 1.26 -0.49 -1.90; Ni 0.00 1.10 -3.29; Ni -1.25 -2.94 -2.25; Ni 1.26 -2.94 -2.25; Ni 0.00 -1.44 -3.77"}, "saddle of the descent by exchange": {"energy_over_the_terrace_site_eV": 0.713, "nearest_neighbours_A": "1 Ni at 2.27, 1 Ni at 2.31, 1 Ni at 2.38, 1 Ni at 2.50", "distance_beyond_the_edge's_row_A": -0.95, "height_over_the_edge's_row_A": 1.19, "most_displaced_atom_of_the_slab": "Ni, by 1.01 Å, with its neighbours 1 Al at 2.31, 1 Ni at 2.34, 1 Ni at 2.35, 1 Ni at 2.56, 1 Ni at 2.72 Å", "adatom's_Bader_charge_e": 1.26, "adatom's_Hirshfeld_moment_muB_along_the_top_layer's": -0.08, "change_in_the_work_function_eV": -0.11, "adatom's_rough_share_of_the_motion_along_the_path": 0.43, "atoms_around_the_adatom_A": "Al 0.00 0.00 0.00; Ni -0.89 -1.59 -1.36; Ni -0.80 2.06 -0.64; Ni 1.77 1.25 -0.98; Ni 1.69 -1.31 -1.30; Ni 0.43 0.18 -2.78; Ni -2.01 0.18 -2.82; Ni -3.18 1.18 -0.99; Ni 0.50 2.70 -2.50; Ni -3.32 -1.30 -1.36; Ni 0.47 -2.31 -3.25; Ni 2.97 0.19 -2.85"}, "site at the step's foot": {"energy_over_the_terrace_site_eV": -0.489, "nearest_neighbours_A": "2 Ni at 2.41, 1 Ni at 2.45, 2 Ni at 2.46", "distance_beyond_the_edge's_row_A": 2.5, "height_over_the_edge's_row_A": -0.02, "most_displaced_atom_of_the_slab": "Ni, by 0.07 Å", "adatom's_Bader_charge_e": 1.19, "adatom's_Hirshfeld_moment_muB_along_the_top_layer's": -0.07, "change_in_the_work_function_eV": -0.1, "atoms_around_the_adatom_A": "Al 0.00 0.00 0.00; Ni 1.30 -0.93 -1.80; Ni -1.30 -0.92 -1.80; Ni 0.00 -2.43 -0.34; Ni 1.26 1.57 -1.42; Ni -1.26 1.57 -1.42; Ni 0.00 0.59 -3.35; Ni 2.51 -2.47 -0.35; Ni -2.51 -2.47 -0.35"}, "saddle along the step's foot": {"energy_over_the_terrace_site_eV": -0.084, "nearest_neighbours_A": "1 Ni at 2.29, 1 Ni at 2.43, 1 Ni at 2.54, 1 Ni at 2.55", "distance_beyond_the_edge's_row_A": 2.27, "height_over_the_edge's_row_A": 0.25, "most_displaced_atom_of_the_slab": "Ni, by 0.20 Å", "adatom's_Bader_charge_e": 1.04, "adatom's_Hirshfeld_moment_muB_along_the_top_layer's": -0.08, "change_in_the_work_function_eV": -0.08, "adatom's_rough_share_of_the_motion_along_the_path": 0.94, "atoms_around_the_adatom_A": "Al 0.00 0.00 0.00; Ni 0.00 -0.69 -2.19; Ni 0.00 1.79 -1.63; Ni 1.24 -2.15 -0.57; Ni -1.24 -2.15 -0.57; Ni 2.51 -0.61 -1.98; Ni -2.51 -0.61 -1.98; Ni 2.50 1.83 -1.67; Ni -2.50 1.83 -1.67; Ni 1.26 0.86 -3.60; Ni -1.27 0.86 -3.60; Ni 0.00 -3.16 -2.46"}}, "clean_surface": {"work_function_eV": {"RPBE": 4.63, "r²SCAN+rVV10": 4.88}, "largest_Hirshfeld_moment_of_an_atom_muB": {"RPBE": 0.78, "r²SCAN+rVV10": 0.92}}, "free_atom": {"moment_muB": {"RPBE": 1.0, "r²SCAN+rVV10": 1.0}}, "run_times": ["r²SCAN+rVV10 relaxation of a bulk metal in the DFT code (1 atoms): 9 s on 8 vCPUs (AMD EPYC).", "r²SCAN+rVV10 relaxation of a clean slab (80 atoms): 1,338 s on 16 vCPUs (Intel Xeon).", "RPBE relaxation of a bulk metal in the DFT code (1 atoms): 8 s on 8 vCPUs (AMD EPYC).", "RPBE relaxation of a clean slab, 2 runs (80 atoms): 109 to 387 s each on 16 vCPUs (Intel Xeon 6975P-C).", "search for sites and paths on the learned potential PET-OMat-S v1.0.0 (81 atoms): 167 s on 8 vCPUs (AMD EPYC).", "RPBE single points that steer the search in the DFT code, 5 runs (81 atoms): 15 to 25 s each on one H100.", "search for sites and paths on the learned potential PET-OMat-S v1.0.0, corrected to the DFT points so far, 2 runs (81 atoms): 175 to 195 s each on 8 vCPUs (AMD EPYC).", "RPBE points that settle a minimum, and its search for lower states, in the DFT code, 3 runs (81 atoms): 29 to 45 s each on one H100.", "RPBE points that settle a saddle, and its search for lower states, in the DFT code, 4 runs (81 atoms): 31 to 73 s each on one H100.", "RPBE single point of a clean slab, with the search for lower states, in the DFT code (80 atoms): 491 s on 16 vCPUs (AMD EPYC 9755).", "RPBE states of a free atom in the DFT code (1 atoms): 41 s on 8 vCPUs (AMD EPYC).", "RPBE single points for the adatom's vibrations in the DFT code, 6 runs (81 atoms): 30 to 45 s each on one H100.", "r²SCAN+rVV10 single point of a clean slab, with the search for lower states, in the DFT code (80 atoms): 1,713 s on 16 vCPUs (Intel Xeon).", "r²SCAN+rVV10 states of a free atom in the DFT code (1 atoms): 249 s on 8 vCPUs (AMD EPYC).", "r²SCAN+rVV10 points that settle a minimum, and its search for lower states, in the DFT code, 3 runs (81 atoms): 53 to 57 s each on one H100.", "r²SCAN+rVV10 points that settle a saddle, and its search for lower states, in the DFT code, 4 runs (81 atoms): 49 to 85 s each on one H100."]}